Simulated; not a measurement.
{"property": "capture of carriers at a defect's level", "host": "α-Al₂O₃", "formula": "Al2O3", "space_group": "R-3c", "defect": "Hf on a site of Al next to an interstitial H", "symbol": "Hf_Al–H_i", "level": "(0/-1)", "series": ["Capture at the levels of Hf_Al–H_i in α-Al₂O₃", "Capture at the (0/-1) level of Hf_Al in α-Al₂O₃, alone and with a neighbouring defect", "Capture at the (0/-1) level of H_i in α-Al₂O₃, alone and with a neighbouring defect"], "method": "Every value is calculated by DFT, and not measured, in our plane-wave PAW DFT code. Each is under its method's name: the screened hybrid HSE06; DD-r²SCAN, which is r²SCAN with a share of 1/ε∞ = 0.322 of unscreened exact exchange; the middle-range hybrid HISS; or plain r²SCAN, whose gap is too narrow. The cell has 190 sites, on r²SCAN's lattice, with one mean-value k-point and smooth cutoffs centred on 510 eV (HSE06 and HISS) and 540 eV (DD-r²SCAN and r²SCAN). Each charge's start came from a search of many sites, shapes and spins in r²SCAN and HSE06, on an earlier build. HSE06 relaxed those starts. To find two states that a downhill path joins, one charge's structure is then given the other charge and relaxed. Each method relaxed both states at those spins, and followed each along the line through the minima, with closed shells kept unpolarised. Lower electronic states were searched for at both minima's structures, and not at the other points. The points take a looser SCF tolerance than the default, which moved a test's energy by under 0.2 meV. Where the carrier leaves its orbital on the defect, the difference of the two curves is extended as a straight line. Levels have Kumagai and Oba's correction (Phys. Rev. B 89, 195205), and count from that method's own band edges. The ions beyond the cell are added, as a second vibration that a point charge displaces, to the relaxation energies, Huang–Rhys factors, light, barriers and cross-sections. Cross-sections follow Alkauskas, Yan and Van de Walle (Phys. Rev. B 90, 075202), on each method's anharmonic curves. All take HSE06's electron–phonon coupling with the bands within 26 meV of the edge, uncorrected for the cell's charge, and a point charge's Sommerfeld factor at HSE06's harmonic mean mass. That analysis is by our own code. There is no spin–orbit coupling, dispersion term, vibrational entropy or narrowing of the gap by vibrations.", "lab_check": {"result": "This kind missed most of the marks that were set before it was compared with measurements. Only its levels passed. The figures are HSE06's, mostly for Si, Ge and GaN, and no gate oxide or silicon nitride was checked.", "levels": "Passed in HSE06 and DD-r²SCAN, and missed in the other two. 55 of 57 were found, and missed by 0.13 eV on average (10% of the gap), and by up to 0.67. DD-r²SCAN's missed by 0.13, HISS's by 0.18 and r²SCAN's by 0.28. Differences within a host missed by 0.14 eV, which is 90% of their mean size, though those over 0.2 eV had the right sign in 93% of pairs. The only three in oxides (Ga₂O₃ and ZnO) were all about 0.4 eV too shallow (34 to 71% of their depth). HSE06's gaps of GaN and AlN are 8% too narrow, and the other hybrids' 5 to 16% too wide. Oxides' gaps may be further off.", "relaxation_energies": "Missed. 20 were too large by 0.17 eV on average (53% of the measured mean), as an offset and not a factor, and the other hybrids' were larger still. In GaN about 0.07 eV of that comes from how the measured ones are defined. Changes within a host were good to 28%, and those over 0.1 eV had the right sign in 96% of pairs. Ten phonon energies were 37% too low, largely as they leave out the ions beyond the cell.", "light": "Missed. All 16 energies were too low, by 0.45 eV on average (17%; DD-r²SCAN's missed by 12% and HISS's by 11%) and by up to 1.3 in ZnO, though changes over 0.2 eV within a host all had the right sign. Ten widths in GaN were within 11% on average, but their order was unreliable.", "cross_sections": "Missed badly. 30 of 44 got a value. The 16 that release under three times their relaxation energy were off by a median factor of 10, and by up to 10⁵. The other 14 were off by a median factor of about 6,000, and by up to 10¹⁰ or more, nearly all too low, as were all 7 at attractive centres.", "barriers": "Missed. The cross-sections' own had a value for only 11, which missed by 0.02 eV on average, or as much as their size. Of the 16 classical barriers on the curves, 8 were under 0.1 eV, and the rest were 0.12 to 2.3 eV. So a high barrier or a small cross-section here doesn't show that the real capture is slow."}, "known_error": "A random sample, of 69 levels of 25 defects, was repeated in HSE06 in a cell about twice as large, at one k-point. In gaps over 2 eV the levels moved by 0.3% of the gap on average, the relaxation energies by 1.5% of their mean and the barriers by 5% of theirs. In narrower gaps those were 1.3%, 7% and 27%, the last mostly in a few cases. Cross-sections typically moved under twofold, but at worst by over 10⁵ (in Ge). By the later, fuller set of those repeats, about one in nine distances between the minima, and one in seven Huang–Rhys factors, moved by 10% or more. Searching 26 crossings in all coordinates changed their barriers by about 20% of their mean, and lowered 5 by over 0.1 eV. In a small cell, VASP's HSE06 repeated 172 sums of the two relaxation energies to 0.3% of their mean in the wider gaps, and to 0.5% in the narrower. In one more it ended in another electronic state, and was 55% higher. A barrier that rests on an extended curve is rough. Searching 61 defects again, with three times the random moves, found a lower state at 7 of their 183 stable charges (4%).", "definitions": "Q is the mass-weighted distance along the straight line from the higher charge's minimum (x = 0) to the lower's (x = 1). A charge's relaxation energy is its energy at the other's structure above its own minimum. Its phonon energy is from the cell's curvature along Q about that minimum, and its Huang–Rhys factor counts the phonons in its relaxation. A barrier on the curves is the least classical energy at which the two states meet, with the carrier at its band's edge. Tunnelling or a crossing off the line can make a real activation energy far lower, and a repulsive centre's field adds to it. Marcus's is (released − λ)²/4λ, for the mean relaxation energy λ, where the two are within twofold. A capture is inverted if it releases more than the final charge's relaxation energy. Light's energies are vertical ones, between the level and that band's edge. They're given where they lie in the gap and both charges keep the carrier on the defect, and don't show that it glows. A width is at half height, for a Gaussian. It takes one vibration along the line for all those in the cell, and so is narrower than they would give wherever soft and stiff ones both take part. A cross-section is for direct capture by many phonons alone, into one final structure, and is the coefficient over √(3kT/m), with the density-of-states mass. It leaves out capture through excited or hydrogen-like states, other vibrations, Auger capture and light, so a real one can be far larger. The carrier is taken to be in its band, though many oxides trap holes by themselves. A host's atom between the sites, with an empty site beside it, has sometimes just swung aside by about 1 Å, with its bonds whole. A small v is a vacancy.", "band_gap_eV": {"HSE06": 8.11, "DD-r²SCAN": 10.15, "HISS": 9.45, "r²SCAN": 7.15}, "level_above_valence_band_eV": {"HSE06": 7.54, "DD-r²SCAN": 8.6, "HISS": 8.21, "r²SCAN": 6.77}, "distance_between_the_minima_u½Å": {"HSE06": 1.08, "DD-r²SCAN": 1.1, "HISS": 1.06, "r²SCAN": 1.26}, "longest_move_of_an_atom_Å": {"HSE06": 0.1, "DD-r²SCAN": 0.1, "HISS": 0.09, "r²SCAN": 0.12}, "part_of_each_relaxation_energy_from_ions_beyond_the_cell_eV": 0.39, "states": [{"charge": 0, "net_spin_μB": 0, "structure_in_HSE06": "One Hf lies on a 6-fold site of Al, with 1 H at 1.73 Å and 6 O at 2.01 to 2.18 Å. One H lies between the sites, with 1 Hf at 1.73 Å, 1 Al at 1.77 Å and 3 O at 2.09 to 2.10 Å. Those two atoms are 1.73 Å apart.", "relaxation_energy_eV": {"HSE06": 1.12, "DD-r²SCAN": 1.18, "HISS": 1.16, "r²SCAN": 1.18}, "phonon_energy_meV": {"HSE06": 73, "DD-r²SCAN": 74, "HISS": 76, "r²SCAN": 65}, "Huang_Rhys_factor": {"HSE06": 14.0, "DD-r²SCAN": 14.0, "HISS": 14.0, "r²SCAN": 16.0}}, {"charge": -1, "net_spin_μB": 1, "structure_in_HSE06": "One Hf lies on a 6-fold site of Al, with 1 H at 1.76 Å and 6 O at 2.07 to 2.22 Å. One H lies between the sites, with 1 Al at 1.68 Å and 1 Hf at 1.76 Å. Those two atoms are 1.76 Å apart.", "relaxation_is_a_rough_one_from_an_extended_curve_in": "r²SCAN", "relaxation_energy_eV": {"HSE06": 1.1, "DD-r²SCAN": 1.16, "HISS": 1.15, "r²SCAN": 1.08}, "phonon_energy_meV": {"HSE06": 71, "DD-r²SCAN": 73, "HISS": 75, "r²SCAN": 62}, "Huang_Rhys_factor": {"HSE06": 13.0, "DD-r²SCAN": 14.0, "HISS": 14.0, "r²SCAN": 15.0}}], "electron_capture": {"reaction": "Hf_Al–H_i(0) + e⁻ → Hf_Al–H_i(-1)", "centre": "neutral", "energy_released_eV": {"HSE06": 0.58, "DD-r²SCAN": 1.55, "HISS": 1.23, "r²SCAN": 0.38}, "barrier_rests_on_an_extended_curve_in": "DD-r²SCAN and HISS", "barrier_on_the_curves_eV": {"HSE06": 0.06, "DD-r²SCAN": 0.03, "HISS": 0.0}, "Marcus's_barrier_eV": {"HSE06": 0.06, "DD-r²SCAN": 0.03, "HISS": 0.0, "r²SCAN": 0.13}, "emitted_light_eV": {"DD-r²SCAN": 0.39, "HISS": 0.08}, "absorbed_light_that_frees_the_carrier_eV": {"HSE06": 1.7, "DD-r²SCAN": 2.73, "HISS": 2.39, "r²SCAN": 1.57}, "direct_multiphonon_cross_section_at_300_K_cm²": {"HSE06": 8.9e-17, "DD-r²SCAN": 3.2e-16, "HISS": 5.1e-16, "r²SCAN": 1.7e-17}, "its_range_among_the_hybrids_in_decades": 0.8, "in_HSE06": {"coupling_eV_per_u½Å": 0.021, "coupling_taken_at": "Hf_Al–H_i(-1)", "Sommerfeld_factor_at_300_K": 1.0, "coefficient_at_300_K_cm³_per_s": 1.7e-09, "cross_section_cm²": {"150 K": 1.2e-16, "450 K": 8.1e-17}, "its_activation_energy_near_300_K_eV": -0.01}}, "hole_capture": {"reaction": "Hf_Al–H_i(-1) + h⁺ → Hf_Al–H_i(0)", "centre": "attractive", "energy_released_eV": {"HSE06": 7.54, "DD-r²SCAN": 8.6, "HISS": 8.21, "r²SCAN": 6.77}, "barrier_on_the_curves_eV": {"HSE06": "over 2.5", "DD-r²SCAN": "over 2.5", "HISS": "over 2.5", "r²SCAN": "over 2.5"}, "Marcus's_barrier_eV": {"HSE06": "over 2.5", "DD-r²SCAN": "over 2.5", "HISS": "over 2.5", "r²SCAN": "over 2.5"}, "emitted_light_eV": {"HSE06": 6.42, "DD-r²SCAN": 7.42, "HISS": 7.05, "r²SCAN": 5.59}, "its_width_at_0_K_eV": {"HSE06": 0.73, "DD-r²SCAN": 0.75, "HISS": 0.74, "r²SCAN": 0.73}, "absorbed_light_that_frees_the_carrier_eV": {"DD-r²SCAN": 9.76, "HISS": 9.36}, "doubts_on_the_cross_section": "In HSE06 the capture releases over three times its relaxation energy, where one vibration gives far too little, and other routes usually take over. An attractive centre often captures much faster through its hydrogen-like states.", "direct_multiphonon_cross_section_at_300_K_cm²": {"HSE06": "under 1e-24", "DD-r²SCAN": "under 1e-24", "HISS": "under 1e-24", "r²SCAN": "under 1e-24"}, "in_HSE06": {"coupling_eV_per_u½Å": 0.021, "coupling_taken_at": "Hf_Al–H_i(-1)", "Sommerfeld_factor_at_300_K": 15.0}}, "agreement_between_methods": {"the_level_lies": {"in the gap's upper half": "HSE06, DD-r²SCAN, HISS and r²SCAN"}, "the_lower_barrier_on_the_curves_is": {"the electron's": "HSE06, DD-r²SCAN, HISS and r²SCAN"}, "the_electron's_capture_is": {"not inverted": "HSE06 and r²SCAN", "inverted": "DD-r²SCAN and HISS"}, "the_hole's_capture_is": {"inverted": "HSE06, DD-r²SCAN, HISS and r²SCAN"}, "range_of_λ_among_the_hybrids_as_percent_of_its_mean": 5}, "atoms_in_HSE06": {"orbital_that_takes_the_carrier": "By Löwdin's projections at x = 0.5 and one k-point, which can make like atoms differ, it has 81% on Hf1 (mostly d), and 0% on the half of the atoms that is furthest from the defect.", "bonds_and_near_distances_that_change_most_Å_from_0_to_-1": ["Al1–H1 1.774 → 1.684", "O2–Hf1 2.009 → 2.093", "O3–Al2 1.937 → 1.873", "O1–Al3 1.937 → 1.876", "O1–Hf1 2.009 → 2.070", "O3–Hf1 2.009 → 2.066"], "columns": "atom | place at x = 0, in Å from the defect's middle | move to x = 1, in Å | moments at x = 0 and 1, in μB | Bader charges likewise", "nearest_atoms": ["Hf1 | 0.00 0.00 -0.86 | -0.01 -0.02 0.00 | 0.00 0.63 | 2.58 2.10", "H1 | 0.00 0.00 0.86 | 0.02 -0.04 0.02 | 0.00 0.01 | -0.57 -0.64", "Al1 | 0.00 0.00 2.64 | 0.00 -0.01 -0.07 | 0.00 0.00 | 2.58 2.58", "O1 | -0.86 1.70 -0.24 | 0.00 0.04 0.06 | 0.00 0.03 | -1.61 -1.66", "O2 | 1.91 -0.10 -0.24 | 0.07 0.00 0.01 | 0.00 0.05 | -1.61 -1.67", "O3 | -1.04 -1.60 -0.24 | -0.09 -0.04 0.01 | 0.00 0.04 | -1.61 -1.68", "O4 | -1.77 0.11 1.99 | -0.02 0.00 0.01 | 0.00 0.00 | -1.72 -1.73", "O5 | 0.98 1.48 1.99 | 0.01 0.02 0.01 | 0.00 0.00 | -1.72 -1.73", "O6 | 0.79 -1.58 1.99 | 0.02 -0.02 0.03 | 0.00 0.01 | -1.72 -1.73", "O7 | 0.73 1.33 -2.43 | 0.02 0.00 -0.02 | 0.00 0.02 | -1.66 -1.67", "O8 | 0.79 -1.29 -2.43 | 0.01 -0.01 -0.03 | 0.00 0.01 | -1.66 -1.67", "O9 | -1.51 -0.04 -2.43 | -0.02 -0.01 -0.04 | 0.00 0.02 | -1.66 -1.67", "Al2 | -2.42 -1.41 1.11 | -0.01 -0.01 -0.01 | 0.00 0.00 | 2.59 2.59", "Al3 | -0.01 2.80 1.11 | -0.01 0.00 0.00 | 0.00 0.01 | 2.59 2.59"]}, "curves_in_HSE06": {"columns": "x | Q in u½Å | the cell's energy in eV above its own minimum, of Hf_Al–H_i(0) | of Hf_Al–H_i(-1). Brackets mark a point that the curve leaves out, as one charge's electrons are changing their state there or before it, and a dash one that wasn't obtained.", "points": ["-1.85 | -2.00 | 2.604 | –", "-1.37 | -1.47 | 1.403 | –", "-0.90 | -0.97 | 0.604 | –", "-0.44 | -0.47 | 0.142 | (1.203)", "0.00 | 0.00 | 0.000 | 0.701", "0.25 | 0.27 | 0.046 | 0.395", "0.50 | 0.54 | 0.183 | 0.176", "0.75 | 0.81 | 0.411 | 0.044", "1.00 | 1.08 | 0.728 | 0.000", "1.45 | 1.56 | 1.513 | 0.140", "1.92 | 2.07 | 2.660 | 0.600", "2.41 | 2.60 | 4.153 | 1.400", "2.92 | 3.15 | 6.068 | 2.600"]}, "host_crystal": {"primitive_cell_Å": ["-4.7596 0.0000 0.0000", "2.3798 -4.1219 0.0000", "-2.3798 1.3740 4.3321"], "supercell_matrix": [[-2, -3, -1], [0, 2, -1], [3, 0, -1]], "nearest_image_Å": 12.7, "means_over_directions_in_r²SCAN": {"optical_permittivity": 3.1, "static_permittivity": 10.1, "mean_longitudinal_optical_phonon_meV": 108}, "masses_of_one_band_and_valley_in_HSE06": {"electron": {"density_of_states": 0.38, "harmonic_mean": 0.38}, "hole": {"density_of_states": 2.1, "harmonic_mean": 0.9}}}, "run_times": ["HSE06 relaxation and search for lower electronic states in our DFT code, 3 runs (191 atoms): 19 to 57 s each on one H100.", "HSE06 in our DFT code: both charges' relaxations, the points of both curves, and the searches for lower electronic states (191 atoms): 216 s on one H100.", "HSE06 relaxation of the perfect supercell, and band edges in the primitive cell, in our DFT code (190 atoms): 22 s on one H200.", "HSE06 electron–phonon couplings with the band edges in our DFT code (191 atoms): 92 s on one H100.", "DD-r²SCAN in our DFT code: both charges' relaxations, the points of both curves, and the searches for lower electronic states (191 atoms): 304 s on one H100.", "DD-r²SCAN relaxation of the perfect supercell, and band edges in the primitive cell, in our DFT code (190 atoms): 14 s on one H200.", "HISS in our DFT code: both charges' relaxations, the points of both curves, and the searches for lower electronic states (191 atoms): 260 s on one H100.", "HISS relaxation of the perfect supercell, and band edges in the primitive cell, in our DFT code (190 atoms): 28 s on one H200.", "r²SCAN in our DFT code: both charges' relaxations, the points of both curves, and the searches for lower electronic states (191 atoms): 1,018 s on 32 vCPUs (Intel Xeon 6975P-C).", "r²SCAN relaxation of the perfect supercell, and band edges in the primitive cell, in our DFT code (190 atoms): 12 s on 32 vCPUs (AMD EPYC)."]}